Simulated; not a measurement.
{"formula": "Sr2Cu2S3", "space_group": "C2/m", "property": "surface energy and band edges", "of": {"face": "(0 0 1)", "termination": "S, with Cu at 0.19 Å beneath it as cut"}, "method": {"name": "r²SCAN on a slab, with HSE06 for the band edges that are marked so", "program": "dft", "known_error": "In our tests on ten faces, ionisation energies were on average 0.4 eV off in HSE06 and 0.8 in r²SCAN, and up to 1.1 and 1.7 too low (MgO), and seven faces' affinities 0.3 and 0.4 eV off on average, and up to 0.9 and 1.2; the surface energy is untested."}, "notes": ["The cut breaks 7.4 Sr–S (2.95 Å) bonds per nm², for the two new faces together.", "The slab is bare and stoichiometric. A learned potential (PET-OMat) chose its cut and starting positions, from which r²SCAN relaxed it, with its middle held. A reconstruction may have been missed.", "The remaining notes are on the crystal's structure and ground state.", "r²SCAN puts Cu's and Ag's filled d levels too high, so such a compound's gap is typically 0.6 to 1.1 eV too narrow, and can close."], "structure": {"cell": {"a": 13.394, "b": 4.05, "c": 6.019, "beta": 105.86}, "sites": [["Sr", "4i", 0.3439, 0, 0.7997], ["Cu", "4i", 0.0948, 0, 0.7292], ["S", "2a", 0, 0, 0], ["S", "4i", 0.3328, 0, 0.3038]], "relaxed_in": "r²SCAN", "starting_structure": "a calculated one from the Alexandria database", "slab": {"atoms": 28, "thickness_A": 23.2, "surface_cell": {"a": 4.05, "b": 7.0, "gamma": 73.2}}}, "values": {"surface_energy_J_per_m2": 0.43, "ionisation_energy_eV": 4.11, "electron_affinity_eV": 3.07, "ionisation_energy_hse06_eV": 4.68, "electron_affinity_hse06_eV": 2.83, "gap_at_face_eV": 1.04, "tensile_surface_stress_averaged_over_directions_N_per_m": 0.2, "outer_atoms_move_out_from_slab_middle_A": {"S": -0.04}}, "ground_state": {"method": "r²SCAN", "program": "dft", "energy_above_hull_meV_per_atom": 64, "magnetic_order": "none"}, "run_times": {"this_property": ["The learned potential PET-OMat, first guess at the structure, which DFT may not use (7 atoms): 13 s on 4 vCPUs (AMD EPYC).", "The learned potential PET-OMat, screening and relaxations of candidate slabs, 3 runs (at most 128 atoms): from 22 s (1 face) to 3.5 min (14 faces) on 16 vCPUs, summing to 4.5 min.", "r²SCAN relaxation in a fixed cell, 6 runs (cell with vacuum): from 11 s (21 atoms, 16 k-points, 4 steps) to 22 s (28 atoms, 6 k-points, 5 steps) on 16 vCPUs (AMD EPYC), summing to 92 s.", "r²SCAN single point, 2 runs (12 k-points, cell with vacuum): 11 s (28 atoms) and 15 s (42 atoms) on 16 vCPUs (AMD EPYC).", "r²SCAN single point, 10 runs: from 9 s (7 atoms, 108 k-points) to 73 s (28 atoms, 15 k-points, cell with vacuum) on 4 vCPUs (Intel Xeon), summing to 5.3 min.", "r²SCAN single point with band energies, 3 runs (cell with vacuum): from 23 s to 64 s (both of those: 28 atoms, 15 k-points, bands at 32 k-points) on 16 vCPUs, summing to 2.3 min.", "r²SCAN single point with band energies, 2 runs (7 atoms, bands at 1 k-point): 6 s (48 k-points) and 9 s (135 k-points) on 4 vCPUs (Intel Xeon).", "HSE06 single point with band energies (7 atoms, 135 k-points, bands at 7 k-points): 15 s on 16 vCPUs (AMD EPYC).", "HSE06 single point, 3 runs (cell with vacuum): from 21 s (21 atoms, 9 k-points) to 28 s (28 atoms, 4 k-points) on 16 vCPUs (AMD EPYC), summing to 70 s.", "Together these used 3.1 vCPU-hours.", "These runs were for 3 cuts of its faces together."]}}